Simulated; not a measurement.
{"property": "XPS core-level shifts at a defect", "host": "zinc-blende GaP", "formula": "GaP", "space_group": "F-43m", "defect": "Cu on a site of Ga", "symbol": "Cu_Ga(-2)", "charge": -2, "series": ["Core-level shifts of the host's atoms around a guest on a site of Ga in zinc-blende GaP"], "method": "Every value is calculated by DFT, and not measured, in the plane-wave PAW program VASP 6.6.1. The cell has 216 sites, on a lattice from r²SCAN in our DFT code, with one mean-value k-point, a cutoff of 410 eV, a finer grid for the density than usual and the PAW files Cu, Ga_GW and P_GW. The Ga that gets a hole has Ga_d_GW instead, whose d shell is in the valence, both with the hole and without, but not in the relaxation or the table of atoms. The start is the lowest state of this charge in an earlier search of many sites, shapes and spins, in r²SCAN and HSE06. Its relaxation is in the meta-GGA r²SCAN, as a closed shell. That state's bonds, charges and core levels are used to choose at most three atoms, within 5.5 Å of the defect. On that structure, r²SCAN, the screened hybrid HSE06 and the GGA PBEsol give each one's binding energy as the difference of two total energies (ΔSCF), without and with a whole core hole. Its electron leaves the cell, the valence electrons relax, and the atoms and the other core electrons are held. The hole has no spin, and there is no spin–orbit coupling. Such an energy holds a constant of the PAW file, so only its shift is given, from a reference in the same supercell. Our own code aligns each cell with the perfect one by its far atoms' core levels, and takes out the potential of a charged defect's images, as Kumagai and Oba's point charges (Phys. Rev. B 89, 195205) in the crystal's calculated static permittivity. Bader charges are from critic2, with the smooth valence density summed in the whole density's basins, so they can differ from all-electron ones. The warm-ups start from neutral atoms' density, which in a charged cell draws a harmless warning from VASP's mixer (BRMIX).", "definitions": "A positive shift is to a higher binding energy. It's that between two peaks of one sample, with one Fermi level, in the limit of few defects. A defect that moves the Fermi level also moves all the peaks together, which isn't counted. A charged defect's own potential is counted, with no screening by free carriers or by a nearby defect of the other sign. The initial-state part is from the Kohn–Sham core level in the ground state, and the screening part is the rest, which is negative where the electrons screen the hole better than at the reference. The final state is the one that an SCF with a closed shell reached, and there are no satellites, widths or intensities. Few atoms lie beside a dilute defect, so a shift doesn't show that its peak could be seen. A small v is a vacancy.", "lab_check": "This method missed its lab check, whose mark was a mean miss of 25%. On 36 shifts of a host's atom with one or two known bonds changed, r²SCAN's mean miss was 0.63 eV, or 56% of the measured shifts' mean size (59% in HSE06 and 52% in PBEsol). Of the 34 that were measured at 0.3 eV or more, it gave 33 the right sign and 1 almost no shift, but it gave the smaller shift of Si–H in silicon the wrong sign. All are lines of O, C, Si, Ge or As, so no metal's line was checked, and none was measured at a lone defect in a bulk crystal. They are of the same bond at a surface, at an interface or in a film, where its strain, screening and charge differ. Our shift was too large in 13 of the 14 where our defect was charged (mostly O–H), and too small in 15 of the 22 where it was neutral. On 6 shifts between two forms of a guest, mostly in heavily doped or implanted samples, r²SCAN's mean miss was 2.55 eV (89%), with every sign right. Most of that miss is from two shifts in SiO₂ between forms of opposite charge, which it made about 2.5 times too large.", "known_error": "In our tests in r²SCAN, a cell about twice as large moved 35 shifts at 16 charged defects by a mean 0.02 eV (1.5% of their mean size) and at most 0.08, and 12 shifts at 6 neutral ones by a mean 0.04 eV (6%) and at most 0.15, at a deep defect in silicon. A cutoff of 600 eV with harder PAW files for the light elements moved 20 shifts by a mean 0.01 eV (0.7%). Like atoms' core levels in the perfect cells differ by up to 0.04 eV, and mostly by under 0.01, so a shift of under 0.1 eV means little. Searching 47 defects again, with three times the random moves, found a state that was over 0.1 eV lower at 5 of their 154 stable charges (3%), all in oxides.", "notes": ["Cu's own line isn't given, as this defect is the reference for Cu's other forms in this crystal.", "With one k-point, atoms that should be alike beside a deep defect in silicon can differ in their places and shifts, and the most shifted of them is the one given. This host has shown the same error.", "In our tests on a few gas molecules, the frozen core of this PAW file for P made P 2p shifts about 8% larger than all-electron ΔSCF's in PySCF."], "lines": [{"line": "P 2p", "atom": "P5", "which": "the P whose bonds the defect changes most, or one of several such, which is on or near a site of its own, 2.3 Å from the nearest part of the defect", "neighbours_in_r²SCAN": "1 Cu at 2.27 Å and 3 Ga at 2.32 Å", "Bader_charge_in_r²SCAN_e": -0.72, "against": "the line of P in the perfect crystal", "shift_eV": {"r²SCAN": -1.04, "HSE06": -1.08, "PBEsol": -0.96}, "agreement_between_methods": "The three methods agree on the sign. They span 0.12 eV, or 12% of their mean size.", "parts_in_r²SCAN_eV": {"initial_state": -1.07, "screening": 0.03}, "alignment_and_images_included_in_r²SCAN_eV": -0.43, "reference_sites_in_r²SCAN": [{"neighbours": "4 Ga at 2.36 Å", "Bader_charge_e": -0.8}]}, {"line": "Ga 2p", "atom": "Ga7", "which": "of the Ga at and around the defect, the one with the largest initial-state shift, which is on or near a site of its own, 3.8 Å from the nearest part of the defect", "neighbours_in_r²SCAN": "4 P at 2.32 to 2.38 Å", "Bader_charge_in_r²SCAN_e": 0.78, "against": "the line of Ga in the perfect crystal", "shift_eV": {"r²SCAN": -0.7, "HSE06": -0.71, "PBEsol": -0.66}, "agreement_between_methods": "The three methods agree on the sign. They span 0.05 eV, or 7% of their mean size.", "parts_in_r²SCAN_eV": {"initial_state": -0.68, "screening": -0.02}, "alignment_and_images_included_in_r²SCAN_eV": -0.42, "reference_sites_in_r²SCAN": [{"neighbours": "4 P at 2.36 Å", "Bader_charge_e": 0.8}]}], "structure_in_r²SCAN": {"shape": "One Cu lies on a 4-fold site of Ga, with 4 P at 2.27 Å.", "largest_force_eV_per_Å": 0.02, "triplet_above_the_closed_shell_at_this_structure_and_k_point_eV": 1.76, "nearest_and_most_shifted_atoms": {"columns": "atom, x, y and z (Å from the defect's middle), Bader charge (e), and initial-state shift (eV; Ga 2p and P 2p) from its own site in the perfect crystal, or for one of the defect's own atoms from its reference. The initial-state shifts of Ga are rough here, with the d shell frozen, which has moved them by up to 0.6 eV, or more than their size", "rows": ["Cu1 0.000 0.000 0.000 +0.23 –", "P2 -1.308 1.308 -1.308 -0.72 -1.06", "P3 1.309 1.312 1.309 -0.72 -1.07", "P4 1.309 -1.309 -1.312 -0.72 -1.07", "P5 -1.312 -1.309 1.309 -0.72 -1.07", "Ga6 2.688 0.050 2.688 +0.78 -0.69", "Ga7 2.688 -2.688 -0.051 +0.78 -0.69", "Ga8 -0.051 -2.688 2.688 +0.78 -0.69", "Ga9 -2.688 2.688 -0.048 +0.78 -0.69", "Ga10 -0.048 2.688 -2.688 +0.78 -0.69", "Ga11 -2.688 0.048 -2.688 +0.78 -0.69", "Ga12 0.049 2.690 2.690 +0.78 -0.69", "Ga13 2.690 2.690 0.049 +0.78 -0.69", "Ga14 -2.690 -0.049 2.690 +0.78 -0.69", "Ga15 2.690 -0.049 -2.690 +0.78 -0.69", "Ga16 0.049 -2.690 -2.690 +0.78 -0.69", "Ga17 -2.690 -2.690 0.049 +0.78 -0.69"]}, "primitive_cell_Å": ["2.7260 -2.7260 0.0000", "-2.7260 0.0000 -2.7260", "2.7260 2.7260 0.0000"], "supercell_matrix": [[-3, -6, -3], [-3, 0, 3], [-3, 0, -3]], "nearest_image_Å": 16.4}, "run_times": ["r²SCAN relaxation in VASP, with core levels and a triplet's single point (216 atoms): 1,996 s on 16 vCPUs (AMD EPYC).", "r²SCAN relaxation of the perfect cell in VASP, with core levels (216 atoms): 505 s on 16 vCPUs (AMD EPYC).", "r²SCAN single point in VASP, and its Bader charges in critic2, 2 runs (216 atoms): 823 to 978 s each on 16 vCPUs (AMD EPYC).", "r²SCAN single points without a core hole and with each, in VASP, from a semilocal warm-up, 4 runs (216 atoms): 912 to 1,535 s each on 16 vCPUs (AMD EPYC, Intel Xeon).", "HSE06 single point without a core hole, in VASP, from a semilocal warm-up, 4 runs (216 atoms): 2,041 to 2,371 s each on 16 vCPUs (AMD EPYC, Intel Xeon).", "HSE06 single point with a core hole, in VASP, from a semilocal warm-up, 4 runs (216 atoms): 1,848 to 2,580 s each on 16 vCPUs (AMD EPYC, Intel Xeon).", "PBEsol single points without a core hole and with each, in VASP, from a semilocal warm-up, 4 runs (216 atoms): 366 to 551 s each on 16 vCPUs (AMD EPYC, Intel Xeon).", "PBEsol single point without a core hole, in VASP, from a semilocal warm-up (216 atoms): 176 s on 16 vCPUs (Intel Xeon)."]}